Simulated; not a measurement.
{"formula": "PtTiS4", "space_group": "P2/m", "property": "Bader charges", "method": {"name": "r²SCAN+rVV10, with Bader's analysis of the density", "program": "our DFT code", "known_error": "In our tests on over 100 crystals, our DFT code's and VASP's mean charges of an element differed by 0.01 e in the median, and by about 0.3 e at most, in perchlorates, where our DFT code's match a calculation with all the electrons."}, "notes": ["Sites are numbered by element in the order of the structure's list, and are given only where an element's atoms differ by 0.05 e or more.", "A Bader charge is not an oxidation state: in a salt it's usually smaller, and in an alloy it also counts how the atoms share the space.", "Our own script averages the atoms' charges, and gives any maximum of the density on a bond between two like atoms of a non-metal or metalloid to those atoms.", "The values leave out spin–orbit coupling."], "caution": "The crystal's structure or ground state is in some doubt; see the notes after the results.", "values": {"mean_charges_e": {"Pt": 0.51, "Ti": 1.89, "S": -0.6}, "charges_of_unlike_sites_e": {"S1": -0.72, "S2": -0.48}, "mean_basin_volumes_Å3": {"Pt": 15.5, "Ti": 8.7, "S": 22.9}}, "structure": {"cell": {"a": 5.841, "b": 3.485, "c": 5.698, "beta": 88.66}, "sites": [["Pt", "1a", 0, 0, 0], ["Ti", "1e", 0.5, 0.5, 0], ["S", "2m", 0.3298, 0, 0.2475], ["S", "2n", 0.1619, 0.5, 0.7609]], "relaxed_in": "r²SCAN+rVV10", "starting_structure": "a calculated one from the Open Quantum Materials Database"}, "ground_state": {"method": "r²SCAN+rVV10", "program": "our DFT code", "energy_above_hull_meV_per_atom": 79, "magnetic_order": "none"}, "notes_on_the_results": {"notes": ["The remaining notes are on the crystal's structure and ground state.", "The crystal's relaxation moved far from the starting structure.", "At its size, the gap in r²SCAN+rVV10 is typically 20 to 40% too narrow, by our tests, and can be under half the real one."]}, "run_times": {"this_property": ["Our DFT code, r²SCAN+rVV10 single point with Bader charges (6 atoms, 320 k-points): 11 s on 4 vCPUs (AMD EPYC)."]}}